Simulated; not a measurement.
{"material": "amorphous SiO₂/largely crystalline HfO₂ with an oxide layer of 75% Li and 25% Pb", "family": "dipole layers between amorphous silica and largely crystalline hafnia", "design": {"dopant": "Li", "codopant": "Pb", "share": 25}, "added_cations_1e14_per_cm2": {"Li": 5.44, "Pb": 1.81}, "method": "Learned potentials made this structure. NEP89 quenched the two films, and PET-MAD relaxed them, and then, with every mass set to 25 u, melted the middle of the stack at 5000 K, held it at 3200 K for 4.5 ps, cooled it to 1400 K in 9 ps and then to 100 K, and relaxed it. r²SCAN at 500 eV (PAW, Γ point, dipole correction) then relaxed it for up to 12 steps, towards 0.12 eV/Å. Atoms tagged 0 stayed where the potentials put them, and those tagged 2 moved as one body. The undoped stacks' and crystalline oxides' values were calculated beforehand in the DFT code, with the same PAW files. A threshold shift is the vacuum step of a blank, which is the same stack with a layer of HfO₂, less this stack's.", "check_against_measurements": "This method missed its check: for six elements, differences between mean shifts were 0.32 V off, where 0.25 was allowed and predicting no change gives 0.44. That supports a large change's direction, and not its size. The other quantities are unchecked. No measured shift was compared for Li. No measured shift was compared for Pb.", "limits": "There is no silicon channel, gate metal or fixed charge, and the layer was put at the interface by hand. The potentials have no explicit long-range electrostatics. PET-MAD's energies favour large dipoles more than r²SCAN's do, so it probably exaggerates differences between layers. The slab's free faces can set its gap. The melt's height is fixed by an assumed volume for each oxide, which the added thickness mostly repeats.", "note": "This is one small glass. Its step scatters from glass to glass by 0.6 to 1.2 V, depending on the layer, so only the mean of many is a prediction. A state's shares are as the DFT code divides it among the atoms, and another division would give other shares.", "zero_of_the_shifts": "The blank only adds HfO₂ to HfO₂, which should shift nothing, yet its vacuum step lies 0.26 ± 0.05 V from that of the stack with no layer, for an unknown cause. So the zero of these shifts is unsure by about that much, and those from the blank were mostly more negative than the measured ones.", "threshold_shift_of_all_cells_V": {"mean": -0.996, "standard_error": 0.079, "cells": 126, "mean_from_the_stack_with_no_layer": -0.726}, "r2SCAN": {"vacuum_step_hafnia_less_silica_eV": -1.756, "slab_gap_eV": 4.165, "highest_filled_state_shares": {"O": 0.88, "Si": 0.02, "Hf": 0.01, "Pb": 0.08, "Li": 0.0}, "lowest_empty_state_shares": {"O": 0.42, "Si": 0.01, "Hf": 0.23, "Pb": 0.33, "Li": 0.01}, "threshold_shift_V": 0.417, "largest_force_left_eV_per_angstrom": 0.054, "dopants": {"Li": {"effective_coordination_number": 3.09, "oxygen_bond_angstrom": 1.96, "share_of_its_oxygens_on_Si": 0.69, "share_of_its_oxygens_on_Hf": 0.75}, "Pb": {"effective_coordination_number": 3.15, "oxygen_bond_angstrom": 2.31, "share_of_its_oxygens_on_Si": 0.57, "share_of_its_oxygens_on_Hf": 0.57}}, "Si_O_Si_bridges": 38, "oxygens_on_one_Si": 20, "O_O_bonds": 0}, "structure_from_the_learned_potentials": {"cell_angstrom": [10.5, 10.5, 28.0], "elements": "O Si O O O O Si O O O Si O O O Si O O Si O Si O Si O O O Si O Si Si O Si Si O O O O Si O O O O O Si O O O O O Si Si Si Si O O O O O O O O Si O O Si Si Si O O Si O Si O Hf O O O Hf Hf Hf O O O Hf Hf O O O Hf Hf O O Hf O O O O Hf O O Hf Hf Hf O O O O O O Hf O Hf O O O O O Hf O Hf Hf O Hf O Hf O O O O O O Hf O Hf O O O O O Hf Hf O O O O O Pb Li O Li Pb O O Li Li Li O Li", "tags": "1010111101100101101110101000101111011100001000010010101001000001011011002222222111221221121211111221122211222111212121212121212122112212121112111111111111111", "positions_angstrom": [[3.833, 2.465, 12.521], [9.276, 6.598, 8.735], [1.807, 9.039, 10.587], [2.996, 5.014, 5.018], [7.799, 3.249, 10.358], [0.06, 1.286, 9.874], [10.307, 2.045, 13.943], [0.258, 7.399, 12.188], [1.563, 6.036, 6.749], [8.798, 6.186, 10.187], [0.772, 8.849, 11.793], [9.256, 2.443, 7.303], [2.486, 1.594, 8.743], [4.065, 7.856, 10.853], [8.118, 1.306, 7.192], [8.093, 0.71, 10.971], [1.394, 9.64, 13.09], [5.619, 5.34, 8.289], [0.894, 5.014, 13.483], [3.393, 9.274, 10.398], [9.811, 0.049, 17.318], [3.418, 9.474, 7.272], [10.017, 8.616, 14.709], [8.483, 7.932, 8.217], [3.891, 10.449, 11.409], [4.455, 5.193, 5.721], [5.246, 6.572, 5.359], [1.819, 4.564, 6.086], [4.7, 1.195, 12.033], [4.248, 5.209, 7.379], [10.301, 9.138, 18.003], [1.241, 2.351, 9.492], [10.019, 1.765, 12.369], [1.345, 2.571, 14.048], [0.328, 7.123, 8.682], [4.447, 1.014, 17.057], [9.686, 0.758, 11.146], [10.25, 0.595, 14.681], [0.644, 3.569, 8.59], [4.739, 2.2, 7.435], [10.146, 8.079, 6.308], [4.772, 8.794, 6.696], [6.724, 7.147, 13.72], [6.522, 4.073, 7.77], [7.016, 1.912, 6.158], [3.622, 9.763, 8.875], [6.17, 6.789, 7.817], [5.738, 1.719, 10.868], [5.922, 2.996, 6.679], [5.887, 7.631, 6.444], [7.219, 1.779, 10.135], [8.675, 8.676, 6.791], [1.901, 9.732, 15.542], [8.685, 10.321, 6.84], [1.633, 3.14, 10.84], [0.257, 4.085, 5.983], [2.465, 3.141, 6.607], [8.211, 6.804, 13.23], [2.119, 8.528, 7.125], [7.323, 1.287, 8.606], [10.026, 3.853, 7.436], [3.101, 0.407, 6.539], [5.366, 3.873, 5.419], [4.132, 6.878, 12.153], [0.922, 7.451, 7.188], [5.929, 10.008, 14.489], [5.372, 5.251, 9.852], [9.201, 5.213, 7.836], [0.626, 9.754, 14.518], [9.121, 5.599, 15.342], [3.167, 1.871, 7.287], [7.318, 8.254, 5.954], [9.794, 2.424, 21.452], [8.44, 9.427, 22.913], [3.189, 5.923, 22.922], [8.439, 5.923, 22.914], [9.807, 5.922, 21.445], [7.138, 4.171, 22.552], [9.807, 9.425, 21.444], [1.337, 8.742, 18.296], [9.942, 9.689, 11.402], [10.319, 3.913, 16.988], [1.892, 7.673, 22.552], [7.144, 7.674, 22.544], [2.024, 3.022, 18.516], [8.381, 0.687, 20.962], [5.99, 2.426, 22.98], [3.533, 4.247, 18.882], [8.295, 7.113, 18.713], [3.131, 4.166, 20.971], [7.859, 2.584, 17.815], [1.885, 0.675, 22.56], [6.675, 0.428, 18.388], [4.187, 9.24, 19.088], [9.713, 5.832, 19.341], [6.129, 6.56, 15.149], [2.277, 3.819, 12.504], [0.737, 2.424, 22.982], [5.66, 4.171, 21.168], [2.973, 8.037, 15.254], [5.828, 2.422, 17.463], [4.555, 5.924, 21.45], [0.411, 4.171, 21.169], [5.999, 5.929, 22.972], [6.956, 0.151, 15.54], [9.907, 2.396, 19.39], [3.144, 7.676, 20.968], [5.659, 0.678, 21.168], [4.543, 2.425, 21.459], [4.68, 2.594, 19.274], [5.371, 9.711, 17.562], [4.469, 6.102, 19.259], [6.0, 9.422, 22.974], [1.432, 6.837, 15.326], [5.67, 7.675, 21.156], [9.457, 7.9, 17.37], [7.138, 0.676, 22.551], [6.508, 7.948, 17.865], [4.554, 9.425, 21.452], [10.185, 6.643, 14.065], [3.181, 2.426, 22.94], [2.872, 7.538, 18.872], [8.382, 4.165, 20.963], [0.367, 4.124, 18.837], [0.748, 5.927, 22.976], [6.565, 3.238, 15.748], [3.188, 9.427, 22.924], [1.927, 5.67, 18.696], [0.411, 0.678, 21.169], [3.13, 0.687, 20.973], [5.672, 6.199, 17.052], [5.728, 6.647, 12.508], [1.886, 4.171, 22.558], [8.431, 2.426, 22.931], [4.672, 9.469, 15.433], [0.422, 7.674, 21.159], [4.748, 4.335, 17.253], [8.394, 7.676, 20.958], [8.625, 0.956, 18.761], [8.409, 4.014, 16.2], [9.417, 9.391, 19.383], [0.747, 9.421, 22.975], [6.583, 8.768, 13.714], [9.06, 2.818, 14.628], [3.543, 7.657, 13.446], [1.63, 4.502, 15.663], [8.865, 7.404, 11.507], [3.464, 5.399, 12.082], [3.299, 0.57, 15.635], [6.174, 4.337, 11.597], [3.85, 7.399, 16.995], [7.47, 5.532, 17.674], [3.109, 1.255, 19.003], [7.216, 1.899, 14.617], [8.771, 9.99, 15.638], [5.495, 0.664, 13.399], [9.148, 4.418, 10.252]]}, "structure_after_r2SCAN": {"cell_angstrom": [10.5, 10.5, 28.0], "elements": "O Si O O O O Si O O O Si O O O Si O O Si O Si O Si O O O Si O Si Si O Si Si O O O O Si O O O O O Si O O O O O Si Si Si Si O O O O O O O O Si O O Si Si Si O O Si O Si O Hf O O O Hf Hf Hf O O O Hf Hf O O O Hf Hf O O Hf O O O O Hf O O Hf Hf Hf O O O O O O Hf O Hf O O O O O Hf O Hf Hf O Hf O Hf O O O O O O Hf O Hf O O O O O Hf Hf O O O O O Pb Li O Li Pb O O Li Li Li O Li", "tags": "1010111101100101101110101000101111011100001000010010101001000001011011002222222111221221121211111221122211222111212121212121212122112212121112111111111111111", "positions_angstrom": [[4.104, 2.612, 12.487], [9.276, 6.598, 8.735], [2.009, 9.029, 10.624], [2.996, 5.014, 5.018], [8.073, 3.246, 10.282], [0.198, 1.344, 9.976], [10.709, 2.142, 13.944], [0.55, 7.461, 12.254], [1.563, 6.036, 6.749], [8.862, 6.171, 10.212], [1.01, 8.928, 11.855], [9.256, 2.443, 7.303], [2.486, 1.594, 8.743], [4.367, 8.012, 10.935], [8.118, 1.306, 7.192], [8.263, 0.708, 10.956], [1.723, 9.759, 13.07], [5.619, 5.34, 8.289], [1.298, 5.156, 13.582], [3.573, 9.351, 10.427], [10.437, 0.22, 17.35], [3.418, 9.474, 7.272], [10.521, 8.748, 14.826], [8.483, 7.932, 8.217], [4.048, 10.607, 11.352], [4.455, 5.193, 5.721], [5.246, 6.572, 5.359], [1.819, 4.564, 6.086], [4.912, 1.289, 12.033], [4.248, 5.209, 7.379], [10.975, 9.33, 18.049], [1.324, 2.419, 9.524], [10.12, 1.793, 12.47], [1.727, 2.675, 13.869], [0.328, 7.123, 8.682], [5.06, 1.177, 17.183], [9.836, 0.79, 11.229], [10.747, 0.736, 14.761], [0.644, 3.569, 8.59], [4.739, 2.2, 7.435], [10.146, 8.079, 6.308], [4.772, 8.794, 6.696], [7.121, 7.281, 13.747], [6.522, 4.073, 7.77], [7.016, 1.912, 6.158], [3.622, 9.763, 8.875], [6.17, 6.789, 7.817], [5.966, 1.822, 10.903], [5.922, 2.996, 6.679], [5.887, 7.631, 6.444], [7.41, 1.803, 10.127], [8.675, 8.676, 6.791], [2.441, 9.876, 15.508], [8.685, 10.321, 6.84], [1.797, 3.288, 10.805], [0.257, 4.085, 5.983], [2.465, 3.141, 6.607], [8.613, 6.903, 13.31], [2.119, 8.528, 7.125], [7.323, 1.287, 8.606], [10.026, 3.853, 7.436], [3.101, 0.407, 6.539], [5.366, 3.873, 5.419], [4.496, 7.032, 12.233], [0.922, 7.451, 7.188], [6.348, 10.16, 14.465], [5.424, 5.256, 9.858], [9.201, 5.213, 7.836], [1.11, 9.893, 14.557], [9.541, 5.806, 15.47], [3.167, 1.871, 7.287], [7.318, 8.254, 5.954], [10.542, 2.63, 21.516], [9.187, 9.634, 22.977], [3.936, 6.13, 22.987], [9.186, 6.13, 22.978], [10.554, 6.129, 21.51], [7.885, 4.377, 22.616], [10.554, 9.631, 21.508], [2.03, 8.936, 18.283], [10.152, 9.738, 11.511], [10.982, 4.165, 17.021], [2.64, 7.88, 22.617], [7.891, 7.88, 22.608], [2.709, 3.224, 18.574], [9.128, 0.894, 21.026], [6.737, 2.632, 23.045], [4.208, 4.447, 18.95], [8.938, 7.257, 18.786], [3.878, 4.372, 21.036], [8.504, 2.793, 17.947], [2.632, 0.882, 22.624], [7.397, 0.573, 18.352], [4.889, 9.424, 19.169], [10.403, 6.025, 19.404], [6.574, 6.73, 15.204], [2.587, 3.958, 12.43], [1.484, 2.63, 23.046], [6.407, 4.378, 21.232], [3.488, 8.165, 15.38], [6.479, 2.575, 17.556], [5.302, 6.13, 21.514], [1.158, 4.378, 21.234], [6.746, 6.135, 23.036], [7.455, 0.371, 15.393], [10.618, 2.592, 19.439], [3.89, 7.882, 21.032], [6.406, 0.884, 21.232], [5.29, 2.632, 21.523], [5.382, 2.8, 19.362], [6.021, 9.869, 17.611], [5.177, 6.301, 19.321], [6.747, 9.629, 23.038], [1.958, 6.942, 15.43], [6.417, 7.882, 21.22], [10.109, 8.073, 17.488], [7.885, 0.883, 22.615], [7.164, 8.129, 17.909], [5.301, 9.632, 21.516], [10.612, 6.781, 14.177], [3.928, 2.633, 23.005], [3.542, 7.73, 18.962], [9.129, 4.371, 21.028], [1.054, 4.326, 18.873], [1.495, 6.134, 23.041], [7.168, 3.4, 15.853], [3.936, 9.633, 22.988], [2.612, 5.872, 18.823], [1.158, 0.884, 21.233], [3.877, 0.894, 21.037], [6.285, 6.378, 17.14], [6.1, 6.765, 12.548], [2.633, 4.377, 22.623], [9.178, 2.632, 22.996], [5.212, 9.606, 15.552], [1.169, 7.881, 21.223], [5.397, 4.512, 17.328], [9.142, 7.882, 21.023], [9.324, 1.143, 18.835], [9.008, 4.162, 16.315], [10.194, 9.646, 19.466], [1.494, 9.628, 23.039], [6.975, 8.902, 13.694], [9.591, 2.99, 14.734], [3.983, 7.83, 13.549], [2.24, 4.635, 15.613], [9.197, 7.358, 11.557], [3.79, 5.573, 12.167], [3.888, 0.687, 15.77], [6.519, 4.475, 11.508], [4.45, 7.553, 17.092], [8.076, 5.694, 17.791], [3.837, 1.458, 19.037], [7.796, 2.125, 14.663], [9.267, 10.182, 15.67], [5.665, 0.706, 13.395], [9.437, 4.415, 10.203]]}, "run_times": ["melt and quench of 2 cells with the learned potential PET-MAD, 64 runs (157 atoms): 3,296 to 5,521 s each on 4 vCPUs (AMD EPYC, Intel Xeon).", "r²SCAN relaxation, 126 runs (157 atoms): 100 to 691 s each on 16 vCPUs (AMD EPYC, Intel Xeon).", "HSE06 single point, 4 runs (157 atoms): 333 to 671 s each on 16 vCPUs (AMD EPYC, Intel Xeon)."]}